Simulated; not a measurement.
{"material": "TiC on Cd₂SeTe(001)", "family": "semiconductors under one contact", "design": {"semiconductor": "Cd2SeTe", "face": "(001)", "contact": "TiC"}, "name": "TiC on Cd₂SeTe(001)", "semiconductor": "Cd2SeTe", "semiconductor_face": "(001)", "contact": "TiC", "contact_structure": "rock salt", "contact_space_group": "Fm-3m", "spin": "none, so any magnetic order is left out", "terminating_element": null, "segregated_element": null, "method": "Periodic cells of alternating semiconductor and contact, each with two interfaces and its own orientation of the contact, which takes the strain. The learned potential PET-MAD chose each cell's endings and arrangement. Our DFT code then relaxed all but the semiconductor's middle in r²SCAN (PAW, 480 eV). A barrier joins r²SCAN's Fermi level to the bulk's HSE06 band edges through the electrostatic potential in that middle, with spin–orbit coupling in the valence edge. It and the interface energy are means of the cell's two interfaces. The interface energy is against the bulk semiconductor and the strained contact, whose strain energy is the learned potential's, at the chemical potentials given, which are in the middle of any range that is left free, and against the pure element for any added atoms. That with no reservoir has each cell at the potentials that favour it least, of those that the two crystals allow with the difference between the two mixed elements held as given. A relaxation has settled once its forces are under 0.12 eV/Å and the next step promises under 0.03 eV, or once they are under 0.35 eV/Å and two steps have gained under 0.03 eV.", "check_against_measurements": {"summary": "The calculated electron barriers were compared with 84 published values, for cleanly laid metals and a few silicides on 16 semiconductors, and their difference between two semiconductors under one contact was 0.42 eV off (root mean square), or 0.38 eV without two partly finished cases. Diamond, SiC, GaN and ZnO were then set aside, as their barriers had been 0.6 to 1.2 eV off in separate checks of changing the contact, and on the other eleven it was 0.30 eV off, against 0.58 eV for predicting none, with barriers that were 0.16 eV too low on average, and nearly 0.4 eV on ZnS, ZnTe and CdTe. The difference between two contacts on one III–V crystal was worse than predicting none, and so was that between two nitrides or other such compounds on Si or Ge. On Ge, counting a later comparison, six of the seven contacts that were calculated under 0.35 eV measure 0.49 to 0.60. The ordered alloys, InAs, GaSb, AlSb, AlP, BP, BAs, BeTe, CdSe, the polar faces of CdS, compound contacts on any of these but Si and Ge, hole barriers, interface energies and the effect of changing the face are unchecked.", "properties": {"electron barrier": {"bar": "missed, with an error in a change of 0.42 eV, against a bar of 0.40 and 1.50 for predicting no change, once two partly finished cases are counted", "least_change_taken_as_resolved": "0.45 eV"}}, "failed": {"a barrier's change between two contacts on one III–V crystal": "an error in a change of 0.22 eV, against a bar of 0.40 and 0.17 for predicting no change", "a barrier's change between two nitrides or other such compounds on Si or Ge": "an error in a change of 0.36 eV, against a bar of 0.40 and 0.26 for predicting no change"}}, "notes": ["every interface is clean and at 0 K; the search lets the outer 3 to 4 Å of each crystal mix, which for a reactive metal can take up most or all of the contact, as that may be only 11 Å thick", "the search is short and can miss the lowest arrangement, and the barriers have no image lowering or band bending", "the k-mesh is shifted to leave out the zone's centre, so states at a band's very edge aren't sampled; a negative barrier means that the Fermi level lies in the band, and its size is rough", "VASP supplied the band edges' small steps from the k-mesh to the true extrema, and the spin–orbit shift", "the two mixed elements' chemical potentials differ as the energies of formation of CdSe and CdTe do, or as nearly as the contact allows", "Cd₂SeTe is an ordered crystal, which stands for the alloy with equal parts", "a parent compound's calculated gap is 0.2 to 0.4 eV too narrow, so this crystal's is probably narrower than the real alloy's"], "caution": "Some of these results are doubtful; see the notes after them.", "electron_barrier_eV": -0.04, "hole_barrier_eV": 1.13, "hse06_band_gap_eV": 1.1, "interface_energy_J_per_m2": 0.67, "interface_energy_with_no_reservoir_J_per_m2": 1.8, "values_are": "means over the cells", "cells_without_a_result": 0, "barrier_standard_error_eV": 0.18, "barrier_standard_error_is": "from the difference between a cell's two interfaces", "chemical_potentials_against_the_elements_eV": {"Cd": -0.55, "Se": -0.95, "Te": -0.55, "Ti": -1.04, "C": -1.04}, "cells": [{"contact_face": "(110)", "contact_strains_percent": [4.0, -1.9], "area_angstrom2": 81.0, "formula": "C44Cd32Se21Te17Ti54", "electron_barrier_eV": 0.09, "hole_barrier_eV": 1.01, "interface_energy_J_per_m2": 0.66, "k_mesh": [4, 4, 1], "largest_force_eV_per_angstrom": 0.059, "relaxation_settled": true, "thickest_mixed_layer_angstrom": 1.2, "contact_atoms": 98, "contact_atoms_over_3.6_angstrom_from_the_semiconductors": 57, "structure_from_the_learned_potential": {"lattice_angstrom": [[9.0, 0.0, 0.0], [0.0, 9.002, 0.0], [-2.357, -0.359, 40.536]], "species": ["Ti", "Ti", "Ti", "Ti", "Ti", "Ti", "C", "C", "C", "C", "C", "C", "Ti", "Ti", "Ti", "Ti", "Ti", "Ti", "C", "C", "C", "C", "C", "C", "Ti", "Ti", "Ti", "Ti", "Ti", "C", "C", "Cd", "Se", "Se", "Te", "Ti", "Se", "Se", "Cd", "Cd", "Cd", "Te", "Te", "Te", "Te", "Cd", "Cd", "Cd", "Cd", "Se", "Se", "Se", "Se", "Cd", "Cd", "Cd", "Cd", "Te", "Te", "Te", "Te", "Cd", "Cd", "Cd", "Cd", "Se", "Se", "Se", "Se", "Cd", "Cd", "Cd", "Cd", "Te", "Te", "Te", "Te", "Cd", "Cd", "Cd", "Cd", "Se", "Se", "Se", "Se", "Cd", "Cd", "Cd", "Cd", "Te", "Te", "Te", "Te", "Cd", "Cd", "Cd", "Cd", "Se", "Se", "Se", "Se", "Se", "Ti", "Ti", "Ti", "Ti", "Ti", "Ti", "C", "C", "C", "C", "C", "C", "Ti", "Ti", "Ti", "Ti", "Ti", "Ti", "C", "C", "C", "C", "C", "Ti", "Ti", "Ti", "Ti", "C", "Ti", "Ti", "Ti", "Ti", "Ti", "Ti", "Ti", "Ti", "C", "C", "C", "C", "C", "C", "Ti", "Ti", "Ti", "Ti", "Ti", "Ti", "C", "C", "C", "C", "C", "C", "Ti", "Ti", "Ti", "Ti", "Ti", "Ti", "C", "C", "C", "C", "C", "C"], "cartesian_positions_angstrom": [[2.311, 3.321, -18.968], [6.871, 3.335, -18.946], [2.312, 0.349, -18.961], [6.85, 6.339, -18.932], [6.892, 0.336, -18.934], [2.344, 6.332, -18.93], [4.609, 0.312, -18.919], [0.084, 3.331, -18.905], [4.595, 3.334, -18.908], [0.098, 0.33, -18.872], [0.108, 6.351, -18.887], [4.588, 6.323, -18.875], [4.609, 1.843, -17.574], [4.603, 7.85, -17.542], [4.555, 4.766, -17.509], [0.089, 4.856, -17.423], [0.096, 1.896, -17.403], [0.128, 7.789, -17.383], [2.404, 7.909, -17.365], [2.377, 4.775, -17.362], [2.349, 1.829, -17.357], [6.85, 7.861, -17.328], [6.845, 1.824, -17.323], [6.771, 4.845, -17.303], [2.515, 0.328, -16.032], [2.17, 3.378, -15.981], [6.827, 0.351, -15.957], [6.964, 3.345, -15.939], [6.924, 6.344, -15.927], [0.067, 3.403, -15.824], [8.906, 6.29, -15.806], [2.374, 6.383, -15.668], [4.531, 2.97, -15.305], [0.214, 0.308, -15.151], [4.732, 8.112, -14.587], [0.05, 4.873, -14.478], [6.704, 4.923, -13.743], [2.336, 4.718, -13.574], [6.875, 1.85, -13.278], [2.292, 2.621, -11.865], [6.654, 6.646, -11.376], [0.287, 6.829, -11.077], [4.825, 2.187, -11.03], [8.756, 2.235, -11.001], [4.055, 6.758, -10.901], [9.004, 4.595, -9.328], [4.52, 4.487, -9.287], [4.491, 8.981, -9.248], [0.009, 8.973, -9.262], [6.754, 8.997, -7.799], [6.768, 4.51, -7.822], [2.238, 0.021, -7.784], [2.241, 4.469, -7.825], [6.75, 6.751, -6.324], [6.75, 2.25, -6.324], [2.25, 6.751, -6.324], [2.25, 2.25, -6.324], [0.0, 6.751, -4.631], [0.0, 2.25, -4.631], [4.5, 6.751, -4.631], [4.5, 2.25, -4.631], [0.0, 0.0, -2.94], [0.0, 4.501, -2.94], [4.5, 0.0, -2.94], [4.5, 4.501, -2.94], [6.75, 9.002, -1.47], [6.75, 4.501, -1.47], [2.25, 0.0, -1.47], [2.25, 4.501, -1.47], [6.75, 6.751, 0.0], [6.75, 2.25, 0.0], [2.25, 6.751, 0.0], [2.25, 2.25, 0.0], [0.0, 6.751, 1.693], [0.0, 2.25, 1.693], [4.5, 6.751, 1.693], [4.5, 2.25, 1.693], [0.0, 0.0, 3.384], [0.0, 4.501, 3.384], [4.5, 0.0, 3.384], [4.5, 4.501, 3.384], [6.75, 9.002, 4.854], [6.75, 4.501, 4.854], [2.25, 0.0, 4.854], [2.25, 4.501, 4.854], [6.75, 6.751, 6.324], [6.75, 2.25, 6.324], [2.25, 6.751, 6.324], [2.25, 2.25, 6.324], [-0.002, 6.653, 8.037], [-0.002, 2.325, 8.034], [4.501, 6.658, 8.04], [4.502, 2.329, 8.034], [0.134, -0.009, 9.572], [4.352, -0.003, 9.572], [4.202, 4.487, 9.97], [0.274, 4.486, 9.972], [2.235, 7.206, 11.5], [2.234, 1.753, 11.498], [6.736, 2.951, 11.766], [6.736, 6.005, 11.767], [6.736, 8.979, 11.791], [4.346, 2.965, 12.513], [0.128, 2.964, 12.512], [0.129, 5.987, 12.514], [4.346, 5.986, 12.515], [0.248, 8.976, 12.508], [4.226, 8.975, 12.509], [0.067, 4.474, 13.846], [4.41, 4.475, 13.848], [4.468, 1.473, 13.895], [4.468, 7.478, 13.896], [0.007, 1.473, 13.896], [0.006, 7.478, 13.896], [6.736, 4.478, 13.952], [6.738, 7.487, 13.963], [6.737, 1.468, 13.963], [2.237, 1.473, 14.133], [2.236, 7.478, 14.135], [2.238, 4.475, 14.165], [6.738, 5.971, 15.396], [6.738, 2.979, 15.396], [6.738, 8.976, 15.406], [2.238, 2.978, 15.508], [2.238, 5.971, 15.508], [4.501, 2.974, 15.493], [8.976, 5.978, 15.491], [8.976, 2.973, 15.491], [4.5, 5.978, 15.494], [2.238, 8.976, 15.507], [8.982, 8.977, 15.49], [4.495, 8.977, 15.492], [6.739, 7.476, 17.003], [2.241, 7.476, 17.058], [6.739, 1.476, 17.002], [2.24, 1.474, 17.057], [6.739, 4.477, 16.999], [2.24, 4.475, 17.067], [4.497, 4.475, 17.005], [8.979, 4.475, 17.002], [4.498, 7.472, 17.007], [8.978, 7.472, 17.004], [4.498, 1.477, 17.007], [8.978, 1.476, 17.005], [4.508, 8.975, 18.546], [8.973, 8.972, 18.537], [4.507, 2.978, 18.543], [8.971, 2.979, 18.536], [4.509, 5.976, 18.547], [8.972, 5.976, 18.54], [2.238, 5.974, 18.561], [6.739, 5.976, 18.536], [2.24, 8.972, 18.558], [6.738, 8.975, 18.534], [2.239, 2.973, 18.56], [6.737, 2.976, 18.534], [2.248, 1.469, 20.041], [6.73, 1.47, 20.067], [2.239, 4.478, 20.059], [6.737, 4.481, 20.071], [2.242, 7.47, 20.052], [6.742, 7.481, 20.078], [8.985, 7.471, 20.085], [4.498, 7.473, 20.092], [8.981, 1.473, 20.081], [4.496, 1.476, 20.086], [8.983, 4.479, 20.085], [4.491, 4.478, 20.093]]}, "structure_relaxed_in_r2scan": {"lattice_angstrom": [[9.0, 0.0, 0.0], [0.0, 9.002, 0.0], [-2.355, -0.388, 40.555]], "species": ["Ti", "Ti", "Ti", "Ti", "Ti", "Ti", "C", "C", "C", "C", "C", "C", "Ti", "Ti", "Ti", "Ti", "Ti", "Ti", "C", "C", "C", "C", "C", "C", "Ti", "Ti", "Ti", "Ti", "Ti", "C", "C", "Cd", "Se", "Se", "Te", "Ti", "Se", "Se", "Cd", "Cd", "Cd", "Te", "Te", "Te", "Te", "Cd", "Cd", "Cd", "Cd", "Se", "Se", "Se", "Se", "Cd", "Cd", "Cd", "Cd", "Te", "Te", "Te", "Te", "Cd", "Cd", "Cd", "Cd", "Se", "Se", "Se", "Se", "Cd", "Cd", "Cd", "Cd", "Te", "Te", "Te", "Te", "Cd", "Cd", "Cd", "Cd", "Se", "Se", "Se", "Se", "Cd", "Cd", "Cd", "Cd", "Te", "Te", "Te", "Te", "Cd", "Cd", "Cd", "Cd", "Se", "Se", "Se", "Se", "Se", "Ti", "Ti", "Ti", "Ti", "Ti", "Ti", "C", "C", "C", "C", "C", "C", "Ti", "Ti", "Ti", "Ti", "Ti", "Ti", "C", "C", "C", "C", "C", "Ti", "Ti", "Ti", "Ti", "C", "Ti", "Ti", "Ti", "Ti", "Ti", "Ti", "Ti", "Ti", "C", "C", "C", "C", "C", "C", "Ti", "Ti", "Ti", "Ti", "Ti", "Ti", "C", "C", "C", "C", "C", "C", "Ti", "Ti", "Ti", "Ti", "Ti", "Ti", "C", "C", "C", "C", "C", "C"], "cartesian_positions_angstrom": [[2.307, 3.364, -19.021], [6.874, 3.373, -19.005], [2.315, 0.373, -19.012], [6.854, 6.372, -18.996], [6.886, 0.37, -18.988], [2.344, 6.371, -18.988], [4.61, 0.355, -18.981], [0.085, 3.37, -18.958], [4.596, 3.376, -18.962], [0.098, 0.363, -18.928], [0.12, 6.383, -18.915], [4.585, 6.357, -18.923], [4.596, 1.869, -17.641], [4.608, 7.889, -17.605], [4.57, 4.821, -17.591], [0.085, 4.886, -17.477], [0.095, 1.92, -17.474], [0.108, 7.841, -17.438], [2.42, 7.962, -17.401], [2.412, 4.8, -17.391], [2.34, 1.855, -17.407], [6.848, 7.903, -17.36], [6.851, 1.857, -17.376], [6.756, 4.863, -17.33], [2.588, 0.374, -16.052], [2.192, 3.397, -16.029], [6.735, 0.404, -15.976], [6.957, 3.348, -15.983], [6.917, 6.379, -15.98], [0.076, 3.442, -15.902], [8.906, 6.309, -15.834], [2.304, 6.417, -15.727], [4.505, 2.66, -15.242], [0.216, 0.369, -15.269], [4.774, 7.919, -14.626], [0.05, 4.876, -14.513], [6.698, 4.86, -13.805], [2.344, 4.671, -13.64], [6.915, 1.782, -13.282], [2.331, 2.616, -11.862], [6.636, 6.596, -11.522], [0.277, 6.801, -11.072], [4.856, 2.198, -10.974], [8.791, 2.237, -10.974], [4.047, 6.744, -10.884], [9.005, 4.594, -9.307], [4.517, 4.505, -9.245], [4.5, 8.958, -9.228], [0.014, 8.952, -9.256], [6.767, 8.992, -7.783], [6.776, 4.511, -7.798], [2.241, 0.02, -7.77], [2.235, 4.474, -7.797], [6.75, 6.751, -6.324], [6.75, 2.25, -6.324], [2.25, 6.751, -6.324], [2.25, 2.25, -6.324], [0.0, 6.751, -4.631], [0.0, 2.25, -4.631], [4.5, 6.751, -4.631], [4.5, 2.25, -4.631], [0.0, 0.0, -2.94], [0.0, 4.501, -2.94], [4.5, 0.0, -2.94], [4.5, 4.501, -2.94], [6.75, 9.002, -1.47], [6.75, 4.501, -1.47], [2.25, 0.0, -1.47], [2.25, 4.501, -1.47], [6.75, 6.751, 0.0], [6.75, 2.25, 0.0], [2.25, 6.751, 0.0], [2.25, 2.25, 0.0], [0.0, 6.751, 1.693], [0.0, 2.25, 1.693], [4.5, 6.751, 1.693], [4.5, 2.25, 1.693], [0.0, 0.0, 3.384], [0.0, 4.501, 3.384], [4.5, 0.0, 3.384], [4.5, 4.501, 3.384], [6.75, 9.002, 4.854], [6.75, 4.501, 4.854], [2.25, 0.0, 4.854], [2.25, 4.501, 4.854], [6.75, 6.751, 6.324], [6.75, 2.25, 6.324], [2.25, 6.751, 6.324], [2.25, 2.25, 6.324], [0.001, 6.652, 8.032], [0.001, 2.332, 8.032], [4.498, 6.655, 8.033], [4.499, 2.332, 8.032], [0.089, -0.009, 9.624], [4.405, -0.007, 9.629], [4.193, 4.49, 9.966], [0.295, 4.489, 9.968], [2.239, 7.173, 11.526], [2.243, 1.822, 11.533], [6.736, 2.965, 11.852], [6.737, 5.996, 11.855], [6.753, 8.98, 11.897], [4.351, 2.965, 12.531], [0.128, 2.96, 12.527], [0.135, 6.0, 12.53], [4.344, 5.998, 12.532], [0.193, 8.979, 12.532], [4.302, 8.981, 12.535], [0.07, 4.479, 13.855], [4.416, 4.482, 13.862], [4.457, 1.474, 13.913], [4.455, 7.487, 13.915], [0.029, 1.474, 13.914], [0.03, 7.487, 13.916], [6.74, 4.479, 13.997], [6.744, 7.484, 14.017], [6.742, 1.476, 14.015], [2.242, 1.487, 14.174], [2.243, 7.472, 14.171], [2.243, 4.482, 14.183], [6.745, 5.979, 15.448], [6.743, 2.984, 15.444], [6.742, 8.981, 15.454], [2.242, 2.989, 15.517], [2.244, 5.971, 15.521], [4.521, 2.979, 15.54], [8.964, 5.984, 15.535], [8.964, 2.976, 15.533], [4.523, 5.982, 15.538], [2.242, 8.98, 15.523], [8.979, 8.98, 15.534], [4.507, 8.98, 15.54], [6.743, 7.479, 17.028], [2.243, 7.482, 17.076], [6.745, 1.48, 17.029], [2.242, 1.475, 17.075], [6.742, 4.482, 17.022], [2.242, 4.481, 17.078], [4.507, 4.48, 17.014], [8.98, 4.479, 17.009], [4.5, 7.477, 17.014], [8.987, 7.477, 17.012], [4.498, 1.484, 17.014], [8.984, 1.484, 17.012], [4.509, 8.978, 18.547], [8.975, 8.976, 18.537], [4.506, 2.981, 18.538], [8.98, 2.983, 18.532], [4.506, 5.982, 18.549], [8.979, 5.98, 18.545], [2.242, 5.976, 18.553], [6.743, 5.982, 18.538], [2.242, 8.978, 18.552], [6.744, 8.98, 18.542], [2.242, 2.984, 18.553], [6.742, 2.982, 18.536], [2.242, 1.474, 20.014], [6.73, 1.481, 20.052], [2.239, 4.482, 20.022], [6.741, 4.485, 20.056], [2.243, 7.477, 20.028], [6.746, 7.486, 20.068], [8.985, 7.476, 20.074], [4.503, 7.475, 20.086], [8.987, 1.48, 20.072], [4.505, 1.481, 20.08], [8.986, 4.485, 20.074], [4.496, 4.488, 20.086]]}}, {"contact_face": "(100)", "contact_strains_percent": [4.0, 4.0], "area_angstrom2": 40.5, "formula": "C25Cd16Se9Te8Ti28", "electron_barrier_eV": -0.26, "hole_barrier_eV": 1.35, "interface_energy_J_per_m2": 0.52, "rough_electron_barriers_at_the_semiconductors_upper_and_lower_faces_from_the_field_in_its_middle_eV": [-0.73, 0.22], "k_mesh": [4, 4, 1], "largest_force_eV_per_angstrom": 0.063, "relaxation_settled": true, "thickest_mixed_layer_angstrom": 0.0, "contact_atoms": 53, "contact_atoms_over_3.6_angstrom_from_the_semiconductors": 38, "structure_from_the_learned_potential": {"lattice_angstrom": [[4.5, 4.501, 0.0], [-4.5, 4.501, 0.0], [0.307, 3.955, 40.182]], "species": ["Ti", "Ti", "Ti", "Ti", "C", "C", "C", "C", "Ti", "Ti", "Ti", "Ti", "C", "C", "Se", "Se", "Cd", "Cd", "Te", "Te", "Cd", "Cd", "Se", "Se", "Cd", "Cd", "Te", "Te", "Cd", "Cd", "Se", "Se", "Cd", "Cd", "Te", "Te", "Cd", "Cd", "Se", "Se", "Cd", "Cd", "Te", "Te", "Cd", "Cd", "Se", "C", "C", "C", "Ti", "Ti", "Ti", "Ti", "Ti", "C", "Ti", "C", "C", "C", "Ti", "Ti", "Ti", "C", "Ti", "C", "Ti", "C", "Ti", "C", "Ti", "C", "Ti", "C", "Ti", "C", "Ti", "C", "Ti", "C", "Ti", "C", "Ti", "C", "Ti", "C"], "cartesian_positions_angstrom": [[-2.549, 2.79, -17.539], [-0.293, 5.044, -17.519], [-0.31, 0.548, -17.504], [1.951, 2.805, -17.494], [-2.534, 5.031, -17.409], [-0.284, 7.279, -17.403], [-0.314, 2.81, -17.395], [1.933, 5.06, -17.382], [-0.419, 7.438, -15.419], [-2.701, 5.176, -15.418], [-0.167, 2.64, -15.4], [2.11, 4.904, -15.341], [-0.291, 0.546, -15.302], [1.951, 2.778, -15.251], [-0.318, 5.045, -14.496], [-2.556, 2.82, -14.452], [2.23, 3.163, -12.789], [2.246, 5.838, -12.045], [0.149, 2.246, -10.999], [-0.172, 6.743, -10.96], [-4.442, 4.477, -9.281], [-0.06, 4.474, -9.277], [2.247, 4.515, -7.836], [-2.254, 4.489, -7.761], [-2.25, 6.751, -6.324], [2.25, 6.751, -6.324], [0.0, 6.751, -4.631], [0.0, 2.25, -4.631], [0.0, 0.0, -2.94], [0.0, 4.501, -2.94], [2.25, 4.501, -1.47], [-2.25, 4.501, -1.47], [-2.25, 6.751, 0.0], [2.25, 6.751, 0.0], [0.0, 6.751, 1.693], [0.0, 2.25, 1.693], [0.0, 0.0, 3.384], [0.0, 4.501, 3.384], [2.25, 4.501, 4.854], [-2.25, 4.501, 4.854], [-2.25, 6.751, 6.324], [2.25, 6.751, 6.324], [0.015, 6.747, 8.047], [-0.017, 2.246, 8.047], [0.0, 4.499, 9.765], [-0.002, -0.002, 9.765], [2.254, 2.251, 11.181], [0.003, 4.501, 12.008], [-4.497, 4.501, 12.008], [-2.247, 2.251, 12.04], [0.152, 6.752, 12.177], [-0.145, 2.251, 12.177], [2.252, 4.646, 12.177], [-2.247, 4.356, 12.178], [-4.496, 4.502, 14.217], [0.021, 2.25, 14.168], [0.003, 4.502, 14.216], [-0.014, 6.751, 14.168], [2.253, 4.484, 14.168], [-2.246, 4.519, 14.168], [-2.246, 2.251, 14.276], [2.254, 2.253, 14.305], [0.014, 6.754, 16.351], [-2.245, 6.75, 16.313], [2.256, 4.512, 16.351], [0.004, 4.501, 16.316], [-2.246, 4.493, 16.352], [-4.496, 4.501, 16.318], [-0.005, 2.251, 16.351], [-2.246, 2.25, 16.338], [0.006, 4.502, 18.462], [-2.246, 4.503, 18.474], [-2.244, 6.752, 18.472], [0.008, 2.248, 18.471], [-2.244, 2.251, 18.474], [0.003, 6.752, 18.472], [-4.494, 4.502, 18.471], [2.257, 4.498, 18.471], [-0.004, 2.26, 20.587], [-2.244, 2.25, 20.615], [-2.235, 4.491, 20.592], [-4.493, 4.499, 20.634], [2.248, 4.513, 20.591], [0.005, 4.5, 20.602], [0.018, 6.744, 20.59], [-2.244, 6.748, 20.632]]}, "structure_relaxed_in_r2scan": {"lattice_angstrom": [[4.5, 4.501, 0.0], [-4.5, 4.501, 0.0], [0.316, 3.952, 40.165]], "species": ["Ti", "Ti", "Ti", "Ti", "C", "C", "C", "C", "Ti", "Ti", "Ti", "Ti", "C", "C", "Se", "Se", "Cd", "Cd", "Te", "Te", "Cd", "Cd", "Se", "Se", "Cd", "Cd", "Te", "Te", "Cd", "Cd", "Se", "Se", "Cd", "Cd", "Te", "Te", "Cd", "Cd", "Se", "Se", "Cd", "Cd", "Te", "Te", "Cd", "Cd", "Se", "C", "C", "C", "Ti", "Ti", "Ti", "Ti", "Ti", "C", "Ti", "C", "C", "C", "Ti", "Ti", "Ti", "C", "Ti", "C", "Ti", "C", "Ti", "C", "Ti", "C", "Ti", "C", "Ti", "C", "Ti", "C", "Ti", "C", "Ti", "C", "Ti", "C", "Ti", "C"], "cartesian_positions_angstrom": [[-2.559, 2.786, -17.547], [-0.301, 5.048, -17.53], [-0.321, 0.552, -17.503], [1.938, 2.814, -17.489], [-2.546, 5.035, -17.408], [-0.294, 7.281, -17.399], [-0.327, 2.817, -17.4], [1.925, 5.062, -17.392], [-0.436, 7.44, -15.4], [-2.708, 5.187, -15.404], [-0.18, 2.649, -15.389], [2.104, 4.905, -15.321], [-0.296, 0.554, -15.312], [1.931, 2.776, -15.244], [-0.327, 5.045, -14.481], [-2.568, 2.83, -14.455], [2.228, 3.158, -12.803], [2.263, 5.821, -12.093], [0.156, 2.238, -10.986], [-0.145, 6.731, -10.941], [-4.43, 4.466, -9.271], [-0.046, 4.472, -9.263], [2.26, 4.51, -7.811], [-2.244, 4.488, -7.744], [-2.25, 6.751, -6.324], [2.25, 6.751, -6.324], [0.0, 6.751, -4.631], [0.0, 2.25, -4.631], [0.0, 0.0, -2.94], [0.0, 4.501, -2.94], [2.25, 4.501, -1.47], [-2.25, 4.501, -1.47], [-2.25, 6.751, 0.0], [2.25, 6.751, 0.0], [0.0, 6.751, 1.693], [0.0, 2.25, 1.693], [0.0, 0.0, 3.384], [0.0, 4.501, 3.384], [2.25, 4.501, 4.854], [-2.25, 4.501, 4.854], [-2.25, 6.751, 6.324], [2.25, 6.751, 6.324], [0.017, 6.749, 8.038], [-0.016, 2.247, 8.038], [0.001, 4.498, 9.753], [0.004, -0.003, 9.754], [2.255, 2.25, 11.118], [0.005, 4.5, 11.989], [-4.496, 4.5, 11.989], [-2.245, 2.25, 12.063], [0.16, 6.75, 12.168], [-0.149, 2.249, 12.168], [2.256, 4.627, 12.166], [-2.247, 4.374, 12.167], [-4.496, 4.499, 14.239], [0.019, 2.25, 14.167], [0.005, 4.501, 14.238], [-0.01, 6.751, 14.168], [2.255, 4.484, 14.166], [-2.245, 4.517, 14.166], [-2.245, 2.249, 14.28], [2.255, 2.25, 14.328], [0.029, 6.75, 16.366], [-2.244, 6.751, 16.311], [2.257, 4.51, 16.365], [0.005, 4.499, 16.318], [-2.247, 4.488, 16.366], [-4.495, 4.5, 16.322], [-0.019, 2.251, 16.366], [-2.244, 2.25, 16.336], [0.006, 4.502, 18.459], [-2.247, 4.506, 18.466], [-2.244, 6.748, 18.473], [0.011, 2.248, 18.466], [-2.246, 2.25, 18.472], [0.0, 6.753, 18.466], [-4.495, 4.499, 18.464], [2.258, 4.494, 18.465], [-0.015, 2.264, 20.565], [-2.243, 2.25, 20.603], [-2.237, 4.484, 20.573], [-4.495, 4.5, 20.624], [2.248, 4.516, 20.573], [0.006, 4.499, 20.595], [0.024, 6.738, 20.57], [-2.245, 6.752, 20.621]]}}, {"contact_face": "(110)", "contact_strains_percent": [4.0, -1.9], "area_angstrom2": 81.0, "formula": "C44Cd32Se20Te17Ti54", "electron_barrier_eV": 0.06, "hole_barrier_eV": 1.03, "interface_energy_J_per_m2": 0.82, "rough_electron_barriers_at_the_semiconductors_upper_and_lower_faces_from_the_field_in_its_middle_eV": [-0.2, 0.32], "depth_of_the_deepest_atom_whose_bonding_differs_from_the_bulks_angstrom": 4.6, "k_mesh": [4, 2, 1], "largest_force_eV_per_angstrom": 0.084, "relaxation_settled": true, "thickest_mixed_layer_angstrom": 0.0, "contact_atoms": 98, "contact_atoms_over_3.6_angstrom_from_the_semiconductors": 65, "structure_from_the_learned_potential": {"lattice_angstrom": [[4.5, 4.501, 0.0], [-9.0, 9.002, 0.0], [5.946, -2.222, 40.463]], "species": ["Ti", "Ti", "Ti", "Ti", "Ti", "Ti", "C", "C", "C", "C", "C", "C", "Ti", "Ti", "Ti", "Ti", "Ti", "Ti", "C", "C", "C", "C", "C", "C", "Ti", "Ti", "Ti", "Ti", "Ti", "Ti", "C", "C", "Se", "Se", "Te", "Cd", "Se", "Cd", "Cd", "Cd", "Te", "Te", "Te", "Te", "Cd", "Cd", "Cd", "Cd", "Se", "Se", "Se", "Se", "Cd", "Cd", "Cd", "Cd", "Te", "Te", "Te", "Te", "Cd", "Cd", "Cd", "Cd", "Se", "Se", "Se", "Se", "Cd", "Cd", "Cd", "Cd", "Te", "Te", "Te", "Te", "Cd", "Cd", "Cd", "Cd", "Se", "Se", "Se", "Se", "Cd", "Cd", "Cd", "Cd", "Te", "Te", "Te", "Te", "Cd", "Cd", "Cd", "Cd", "Se", "Se", "Se", "Se", "Se", "Ti", "Ti", "Ti", "Ti", "Ti", "Ti", "C", "C", "C", "C", "C", "C", "Ti", "Ti", "Ti", "Ti", "Ti", "Ti", "C", "C", "C", "C", "C", "C", "Ti", "Ti", "Ti", "Ti", "Ti", "Ti", "Ti", "Ti", "Ti", "Ti", "Ti", "Ti", "C", "C", "C", "C", "C", "C", "Ti", "Ti", "Ti", "Ti", "Ti", "Ti", "C", "C", "C", "C", "C", "C", "Ti", "Ti", "Ti", "Ti", "Ti", "Ti", "C", "C", "C", "C", "C", "C"], "cartesian_positions_angstrom": [[-3.231, 8.023, -18.473], [-5.47, 5.763, -18.462], [-8.471, 8.747, -18.46], [-2.508, 2.789, -18.401], [-6.237, 11.034, -18.42], [-0.22, 5.011, -18.385], [-4.732, 9.519, -18.43], [-6.974, 7.277, -18.422], [-1.736, 6.515, -18.364], [-3.981, 4.272, -18.333], [-0.968, 1.267, -18.365], [1.264, 3.506, -18.326], [-3.613, 10.644, -17.096], [-5.85, 8.411, -17.081], [2.443, 4.679, -16.96], [0.118, 2.296, -16.953], [-0.645, 7.628, -16.894], [-2.86, 5.451, -16.887], [-2.123, 9.16, -16.879], [-5.08, 12.129, -16.821], [-4.393, 6.928, -16.814], [0.906, 6.152, -16.735], [-1.324, 3.895, -16.725], [-7.292, 9.903, -16.714], [-5.689, 5.905, -15.552], [-3.215, 8.042, -15.524], [-8.476, 8.761, -15.455], [-2.296, 2.702, -15.395], [-5.99, 10.904, -15.413], [-0.382, 5.162, -15.38], [-0.873, 1.212, -15.374], [-1.816, 6.593, -15.356], [-4.153, 4.294, -14.659], [-3.528, 10.594, -14.397], [2.434, 4.418, -14.019], [-5.846, 8.301, -13.788], [-1.041, 3.872, -13.331], [-2.168, 6.384, -13.055], [-6.878, 10.598, -12.439], [2.4, 6.512, -11.681], [-4.499, 6.929, -11.503], [-4.394, 11.318, -11.046], [-0.182, 6.837, -10.951], [0.271, 2.083, -10.382], [-4.433, 9.047, -9.46], [-4.616, 4.762, -9.46], [-0.08, 4.63, -9.181], [-4.473, 13.133, -8.985], [-2.253, 9.019, -7.86], [-6.598, 8.956, -7.776], [2.191, 4.515, -7.735], [-2.395, 4.54, -7.862], [-2.25, 6.751, -6.324], [-2.25, 11.252, -6.324], [-6.75, 11.252, -6.324], [2.25, 6.751, -6.324], [0.0, 6.751, -4.631], [-4.5, 6.751, -4.631], [-4.5, 11.252, -4.631], [0.0, 2.25, -4.631], [0.0, 9.002, -2.94], [-4.5, 9.002, -2.94], [0.0, 0.0, -2.94], [0.0, 4.501, -2.94], [-2.25, 9.002, -1.47], [-6.75, 9.002, -1.47], [2.25, 4.501, -1.47], [-2.25, 4.501, -1.47], [-2.25, 6.751, 0.0], [-2.25, 11.252, 0.0], [-6.75, 11.252, 0.0], [2.25, 6.751, 0.0], [0.0, 6.751, 1.693], [-4.5, 6.751, 1.693], [-4.5, 11.252, 1.693], [0.0, 2.25, 1.693], [0.0, 9.002, 3.384], [-4.5, 9.002, 3.384], [0.0, 0.0, 3.384], [0.0, 4.501, 3.384], [-2.25, 9.002, 4.854], [-6.75, 9.002, 4.854], [2.25, 4.501, 4.854], [-2.25, 4.501, 4.854], [-2.25, 6.751, 6.324], [-2.25, 11.252, 6.324], [-6.75, 11.252, 6.324], [2.25, 6.751, 6.324], [-0.013, 7.055, 8.077], [-4.48, 6.635, 7.978], [-4.514, 11.367, 8.032], [-0.005, 2.253, 8.082], [-4.582, 8.996, 9.39], [-0.342, 4.695, 9.403], [4.372, 4.589, 9.815], [-4.193, 5.508, 10.538], [-6.755, 8.53, 10.949], [-1.659, 3.516, 11.591], [2.841, 3.414, 11.802], [-2.96, 9.106, 11.849], [-0.053, 6.437, 11.964], [-0.463, 8.856, 13.005], [-2.539, 6.63, 12.965], [2.605, 5.83, 12.958], [-3.056, 11.595, 12.985], [-5.479, 9.513, 13.0], [0.46, 3.622, 12.987], [-3.671, 5.424, 14.228], [-0.618, 2.374, 14.257], [-6.637, 8.417, 14.276], [-4.406, 10.707, 14.328], [-1.466, 7.69, 14.395], [1.567, 4.706, 14.374], [-5.908, 12.186, 14.518], [-2.155, 3.924, 14.498], [-2.946, 9.178, 14.594], [-8.135, 9.921, 14.587], [-5.158, 6.909, 14.61], [0.063, 6.193, 14.552], [-4.779, 13.3, 15.896], [-7.027, 11.054, 15.902], [1.227, 7.321, 15.877], [-1.059, 5.032, 15.882], [-4.045, 8.047, 15.964], [-1.791, 10.298, 15.957], [2.712, 5.799, 15.938], [0.469, 3.557, 15.95], [-3.286, 11.796, 15.971], [-0.299, 8.797, 15.966], [-2.547, 6.552, 15.957], [-5.525, 9.552, 15.978], [-5.908, 12.173, 17.502], [-2.913, 9.179, 17.522], [0.088, 6.175, 17.485], [-8.155, 9.925, 17.512], [-5.167, 6.926, 17.524], [-2.162, 3.923, 17.468], [-3.665, 5.421, 17.462], [-0.655, 2.42, 17.444], [-6.66, 8.427, 17.479], [-1.412, 7.672, 17.461], [1.594, 4.672, 17.445], [-4.411, 10.678, 17.478], [-5.536, 9.552, 19.021], [-2.537, 6.552, 18.988], [0.47, 3.543, 18.982], [-3.286, 11.804, 19.021], [-0.286, 8.801, 18.999], [2.721, 5.795, 18.976], [1.216, 7.296, 18.974], [-4.782, 13.296, 19.008], [-1.788, 10.3, 19.03], [-1.032, 5.048, 18.973], [-7.031, 11.047, 19.01], [-4.037, 8.05, 19.026], [-5.161, 6.924, 20.526], [-2.158, 3.923, 20.459], [-8.162, 9.919, 20.533], [-2.908, 9.177, 20.527], [0.09, 6.175, 20.464], [-5.904, 12.174, 20.536], [1.593, 4.668, 20.518], [-4.41, 10.673, 20.576], [-1.409, 7.674, 20.538], [-0.655, 2.42, 20.517], [-6.659, 8.424, 20.576], [-3.66, 5.423, 20.536]]}, "structure_relaxed_in_r2scan": {"lattice_angstrom": [[4.5, 4.501, 0.0], [-9.0, 9.002, 0.0], [5.914, -2.329, 40.429]], "species": ["Ti", "Ti", "Ti", "Ti", "Ti", "Ti", "C", "C", "C", "C", "C", "C", "Ti", "Ti", "Ti", "Ti", "Ti", "Ti", "C", "C", "C", "C", "C", "C", "Ti", "Ti", "Ti", "Ti", "Ti", "Ti", "C", "C", "Se", "Se", "Te", "Cd", "Se", "Cd", "Cd", "Cd", "Te", "Te", "Te", "Te", "Cd", "Cd", "Cd", "Cd", "Se", "Se", "Se", "Se", "Cd", "Cd", "Cd", "Cd", "Te", "Te", "Te", "Te", "Cd", "Cd", "Cd", "Cd", "Se", "Se", "Se", "Se", "Cd", "Cd", "Cd", "Cd", "Te", "Te", "Te", "Te", "Cd", "Cd", "Cd", "Cd", "Se", "Se", "Se", "Se", "Cd", "Cd", "Cd", "Cd", "Te", "Te", "Te", "Te", "Cd", "Cd", "Cd", "Cd", "Se", "Se", "Se", "Se", "Se", "Ti", "Ti", "Ti", "Ti", "Ti", "Ti", "C", "C", "C", "C", "C", "C", "Ti", "Ti", "Ti", "Ti", "Ti", "Ti", "C", "C", "C", "C", "C", "C", "Ti", "Ti", "Ti", "Ti", "Ti", "Ti", "Ti", "Ti", "Ti", "Ti", "Ti", "Ti", "C", "C", "C", "C", "C", "C", "Ti", "Ti", "Ti", "Ti", "Ti", "Ti", "C", "C", "C", "C", "C", "C", "Ti", "Ti", "Ti", "Ti", "Ti", "Ti", "C", "C", "C", "C", "C", "C"], "cartesian_positions_angstrom": [[-3.2, 8.115, -18.481], [-5.445, 5.853, -18.469], [-8.446, 8.847, -18.48], [-2.472, 2.884, -18.414], [-6.199, 11.146, -18.437], [-0.186, 5.111, -18.382], [-4.712, 9.616, -18.406], [-6.947, 7.381, -18.402], [-1.71, 6.614, -18.348], [-3.957, 4.363, -18.319], [-0.933, 1.372, -18.364], [1.317, 3.616, -18.323], [-3.584, 10.744, -17.086], [-5.817, 8.499, -17.065], [2.494, 4.795, -16.936], [0.164, 2.422, -16.966], [-0.619, 7.714, -16.906], [-2.83, 5.542, -16.894], [-2.102, 9.25, -16.853], [-5.04, 12.232, -16.79], [-4.365, 7.009, -16.792], [0.928, 6.236, -16.711], [-1.294, 4.004, -16.705], [-7.266, 9.989, -16.697], [-5.657, 5.984, -15.524], [-3.206, 8.139, -15.506], [-8.502, 8.914, -15.418], [-2.249, 2.772, -15.387], [-5.939, 10.944, -15.394], [-0.359, 5.243, -15.36], [-0.826, 1.371, -15.488], [-1.798, 6.676, -15.352], [-4.153, 4.36, -14.657], [-3.488, 10.62, -14.344], [2.216, 4.158, -13.981], [-5.863, 8.369, -13.752], [-1.156, 3.931, -13.311], [-2.243, 6.405, -13.049], [-6.847, 10.599, -12.372], [2.366, 6.379, -11.823], [-4.547, 6.879, -11.451], [-4.39, 11.276, -10.978], [-0.186, 6.795, -10.957], [0.195, 2.052, -10.419], [-4.414, 8.986, -9.429], [-4.58, 4.7, -9.442], [-0.092, 4.588, -9.186], [-4.484, 13.139, -8.962], [-2.227, 9.006, -7.834], [-6.601, 8.955, -7.755], [2.17, 4.508, -7.725], [-2.386, 4.53, -7.831], [-2.25, 6.751, -6.324], [-2.25, 11.252, -6.324], [-6.75, 11.252, -6.324], [2.25, 6.751, -6.324], [0.0, 6.751, -4.631], [-4.5, 6.751, -4.631], [-4.5, 11.252, -4.631], [0.0, 2.25, -4.631], [0.0, 9.002, -2.94], [-4.5, 9.002, -2.94], [0.0, 0.0, -2.94], [0.0, 4.501, -2.94], [-2.25, 9.002, -1.47], [-6.75, 9.002, -1.47], [2.25, 4.501, -1.47], [-2.25, 4.501, -1.47], [-2.25, 6.751, 0.0], [-2.25, 11.252, 0.0], [-6.75, 11.252, 0.0], [2.25, 6.751, 0.0], [0.0, 6.751, 1.693], [-4.5, 6.751, 1.693], [-4.5, 11.252, 1.693], [0.0, 2.25, 1.693], [0.0, 9.002, 3.384], [-4.5, 9.002, 3.384], [0.0, 0.0, 3.384], [0.0, 4.501, 3.384], [-2.25, 9.002, 4.854], [-6.75, 9.002, 4.854], [2.25, 4.501, 4.854], [-2.25, 4.501, 4.854], [-2.25, 6.751, 6.324], [-2.25, 11.252, 6.324], [-6.75, 11.252, 6.324], [2.25, 6.751, 6.324], [-0.016, 7.062, 8.044], [-4.479, 6.676, 7.972], [-4.514, 11.437, 8.037], [0.001, 2.304, 8.069], [-4.542, 9.053, 9.414], [-0.371, 4.738, 9.469], [4.438, 4.694, 9.925], [-4.248, 5.57, 10.564], [-6.703, 8.463, 10.933], [-1.543, 3.312, 11.57], [2.945, 3.231, 11.818], [-2.951, 9.118, 11.816], [-0.164, 6.443, 11.898], [-0.442, 8.832, 12.988], [-2.546, 6.68, 12.948], [2.786, 5.687, 12.998], [-3.219, 11.724, 12.989], [-5.567, 9.599, 12.981], [0.549, 3.471, 13.01], [-3.663, 5.42, 14.183], [-0.604, 2.359, 14.332], [-6.645, 8.412, 14.288], [-4.419, 10.681, 14.361], [-1.464, 7.694, 14.387], [1.589, 4.673, 14.364], [-5.883, 12.17, 14.587], [-2.138, 3.893, 14.511], [-2.946, 9.188, 14.601], [-8.143, 9.903, 14.623], [-5.169, 6.907, 14.605], [0.086, 6.159, 14.542], [-4.772, 13.284, 15.955], [-7.024, 11.032, 15.949], [1.228, 7.303, 15.866], [-1.05, 5.028, 15.867], [-4.045, 8.033, 15.945], [-1.78, 10.298, 15.942], [2.717, 5.783, 15.994], [0.479, 3.536, 15.994], [-3.286, 11.789, 16.031], [-0.302, 8.772, 15.996], [-2.532, 6.549, 15.99], [-5.528, 9.544, 16.022], [-5.904, 12.161, 17.538], [-2.915, 9.169, 17.539], [0.092, 6.159, 17.499], [-8.154, 9.913, 17.538], [-5.157, 6.915, 17.527], [-2.161, 3.915, 17.482], [-3.661, 5.414, 17.445], [-0.659, 2.412, 17.456], [-6.66, 8.414, 17.487], [-1.412, 7.666, 17.45], [1.596, 4.661, 17.456], [-4.406, 10.667, 17.49], [-5.537, 9.543, 19.022], [-2.536, 6.539, 18.979], [0.468, 3.535, 18.985], [-3.282, 11.789, 19.023], [-0.286, 8.792, 18.986], [2.718, 5.788, 18.978], [1.213, 7.291, 18.964], [-4.783, 13.286, 19.019], [-1.786, 10.291, 19.014], [-1.034, 5.039, 18.962], [-7.03, 11.038, 19.014], [-4.033, 8.043, 19.008], [-5.162, 6.924, 20.502], [-2.161, 3.911, 20.435], [-8.164, 9.904, 20.517], [-2.902, 9.167, 20.503], [0.09, 6.168, 20.448], [-5.904, 12.166, 20.52], [1.59, 4.658, 20.519], [-4.409, 10.665, 20.574], [-1.408, 7.669, 20.528], [-0.658, 2.411, 20.513], [-6.655, 8.416, 20.57], [-3.658, 5.419, 20.522]]}}], "notes_on_the_results": {"notes": ["in cells 1 and 3 the two interfaces together are rich in the semiconductor's anions, as the search could choose among a face's endings and add atoms; a real contact with fewer to draw on could have another barrier", "at electron barriers under 0.14 eV the Fermi level is inside r²SCAN's own conduction band, whose electrons may hold the barrier up", "the search could add or remove atoms at the chemical potentials given, as if from a reservoir, and the interface energy includes what that gained; had the two crystals been their only source, with pure elements left over or the alloy's proportions shifted, the same cells would give 1.80 J/m², or less if those elements reacted in turn", "along (001) this ordered alloy is a stack of pure planes, and the search tried only three of each face's four endings, so which parent compound's layer meets the contact, and a surplus of up to a plane, may come from that limit or from only a slight preference"]}, "run_times": ["structure search with the learned potential PET-MAD, 5 runs (86 to 170 atoms): 275 to 1,166 s each on 16 vCPUs (AMD EPYC, Intel Xeon).", "r²SCAN relaxation in our DFT code, 3 runs (86 to 168 atoms): 44 to 909 s each on 16 vCPUs (AMD EPYC).", "r²SCAN single point in our DFT code (168 atoms): 530 s on 60 vCPUs (AMD EPYC).", "r²SCAN single point in our DFT code, 2 runs (86 to 167 atoms): 96 to 219 s each on 16 vCPUs (AMD EPYC)."]}